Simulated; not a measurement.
{"formula": "Sc2VO5", "space_group": "P1", "property": "pair of antisites", "of": {"defect": "Sc and V on each other's sites", "charge": 0}, "method": {"name": "r²SCAN+U (U = 1 eV on V) supercell, relaxed in a fixed cell", "program": "dft", "known_error": "It wasn't checked against measurement; in our tests larger cells changed it by up to 0.52 eV, and may change it by more where the two atoms aren't neighbours or leave their sites."}, "notes": ["Two nearby atoms of unlike elements, from among Sc and V, were exchanged in a ferromagnetic supercell of 160 atoms that repeats every 9.1 Å, and all atoms were relaxed in the fixed cell.", "Only the neutral defect was calculated, though in a crystal with a gap a charged one may cost less.", "An element's sites are numbered in the order in which the structure lists them.", "The remaining notes are on the crystal's structure and ground state.", "In our tests on oxides, the gap in r²SCAN with a U missed measured ones by 0.5 eV on average, and was about as often too wide as too narrow.", "r²SCAN+U can choose the wrong magnetic order, or give one to a crystal that really has none.", "With a U, an order of the d orbitals can distort a crystal far more than it really does."], "caution": "Some of these results are doubtful; see the notes after them.", "values": {"energy_to_exchange_two_nearby_atoms_eV": 0.44}, "structure": {"cell": {"a": 7.755, "b": 7.801, "c": 9.103, "alpha": 64.82, "beta": 64.91, "gamma": 89.68}, "sites": [["Sc", "1a", 0, 0, 0], ["Sc", "1a", 0.012, 0.459, 0.7278], ["Sc", "1a", 0.1301, 0.8653, 0.3584], ["Sc", "1a", 0.1645, 0.348, 0.0364], ["Sc", "1a", 0.2712, 0.8099, 0.7327], ["Sc", "1a", 0.533, 0.7657, 0.3672], ["Sc", "1a", 0.6125, 0.5851, 0.7414], ["Sc", "1a", 0.7601, 0.0949, 0.3996], ["Sc", "1a", 0.8057, 0.6139, 0.0305], ["Sc", "1a", 0.8579, 0.5005, 0.3989], ["V", "1a", 0.3161, 0.3087, 0.3806], ["V", "1a", 0.3821, 0.7637, 0.0466], ["V", "1a", 0.4378, 0.2318, 0.7135], ["V", "1a", 0.5849, 0.1793, 0.0474], ["V", "1a", 0.8561, 0.0374, 0.7101], ["O", "1a", 0.0087, 0.8951, 0.824], ["O", "1a", 0.0159, 0.0565, 0.199], ["O", "1a", 0.0625, 0.558, 0.8834], ["O", "1a", 0.0831, 0.3157, 0.5189], ["O", "1a", 0.1423, 0.6854, 0.2274], ["O", "1a", 0.1741, 0.2764, 0.8262], ["O", "1a", 0.2437, 0.7298, 0.534], ["O", "1a", 0.3081, 0.9541, 0.881], ["O", "1a", 0.3111, 0.2129, 0.2433], ["O", "1a", 0.3529, 0.6075, 0.9338], ["O", "1a", 0.4089, 0.1641, 0.5195], ["O", "1a", 0.4305, 0.917, 0.1567], ["O", "1a", 0.4602, 0.2879, 0.9019], ["O", "1a", 0.4668, 0.5371, 0.2425], ["O", "1a", 0.5641, 0.506, 0.5523], ["O", "1a", 0.5644, 0.8323, 0.564], ["O", "1a", 0.6559, 0.0771, 0.2235], ["O", "1a", 0.6558, 0.8138, 0.891], ["O", "1a", 0.7035, 0.1928, 0.6043], ["O", "1a", 0.7246, 0.4486, 0.9295], ["O", "1a", 0.8028, 0.7364, 0.1971], ["O", "1a", 0.8209, 0.1571, 0.8713], ["O", "1a", 0.8911, 0.3812, 0.2294], ["O", "1a", 0.8956, 0.6162, 0.5563], ["O", "1a", 0.9415, 0.9781, 0.5313]], "relaxed_in": "r²SCAN+U (U = 1 eV on V)", "starting_structure": "a measured one from the Crystallography Open Database"}, "ground_state": {"method": "r²SCAN+U", "program": "dft", "energy_above_hull_meV_per_atom": 0, "magnetic_order": "ferromagnetic", "kind_of_order_is_decided_in_this_method": false}, "notes_on_the_results": {"notes": ["The cheapest pair is Sc7–V3 (5.15 Å), whose exchange takes 0.44 eV.", "The mean distance to the atoms that were nearest to each site goes from 2.12 to 2.05 Å with V on Sc7's site (6 O) and from 2.00 to 2.07 Å with Sc on V3's site (6 O, which end at 2.03 to 2.20 Å).", "The exchanged atoms' moments: V +1.5 μB, against +1.5 on its own site. Each is counted in a sphere whose size follows the atom's shortest bond, so part of a change can come from that. The crystal's gap in r²SCAN+U is 0.89 eV, and the swap leaves no level deep in it, and no free electrons or holes.", "With a U, electrons can settle in several states. Those beside the swap weren't fully searched, and no start moved an electron between atoms, so a lower state may have been missed.", "A learned potential (PET-OMat) finds the crystal itself ready to distort, which may be its own error, so DFT started from the undistorted crystal. Other minima weren't looked for, and one may be lower. Also relaxed: another Sc7–V3 (5.15 Å), at the same energy; Sc7–V3 (3.23 Å), 0.05 eV higher; another Sc7–V3 (3.23 Å), 0.05 eV higher; Sc7–V4 (6.31 Å), 0.07 eV higher; another Sc7–V4 (6.31 Å), 0.07 eV higher; Sc5–V3 (4.74 Å), 0.10 eV higher; another Sc5–V3 (4.74 Å), 0.10 eV higher; Sc7–V2 (6.18 Å), 0.12 eV higher; another Sc7–V2 (6.18 Å), 0.12 eV higher; Sc7–V4 (3.13 Å), 0.12 eV higher; another Sc7–V4 (3.13 Å), 0.12 eV higher; Sc2–V3 (3.72 Å), 0.13 eV higher; and 265 more.", "The remaining notes are on the crystal's structure and ground state.", "The crystal's relaxation began in space group I-4 with 40 atoms in the primitive cell, and didn't keep that symmetry.", "The magnetic order is undecided, since an order that lay near or below parallel spins in rougher runs has no final run on this structure."]}, "run_times": {"this_property": ["Choice of a supercell: 2 s on 16 vCPUs (AMD EPYC).", "The learned potential PET-OMat, relaxations of a supercell with an antisite pair (160 atoms, 278 defect positions): 23 min on 16 vCPUs (AMD EPYC).", "r²SCAN+U relaxation in a fixed cell, 254 runs (160 atoms, 6 k-points, spin-polarised): from 6.3 min (7 steps) to 23 min (12 steps) on 16 vCPUs (AMD EPYC), summing to 54 h.", "r²SCAN+U single point, 782 runs (160 atoms, spin-polarised): from 2.4 min (6 k-points) to 14 min (24 k-points) on 16 vCPUs (AMD EPYC), summing to 53 h.", "Together these used 1726 vCPU-hours.", "Its runs, timed or not, include those on the perfect crystal."]}}